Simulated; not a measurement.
{"formula": "BaLa2PtO5", "space_group": "P4/mbm", "property": "point defect", "of": {"defect": "O vacancy", "site": ["O", "2b", 0, 0, 0.5]}, "method": {"name": "r²SCAN supercell at one k-point, searched from several starting structures in PBEsol, corrected for its size, and set against HSE06's band edges", "program": "VASP 6.6.1, with our DFT code for the band edges and the permittivity, and pydefect 0.10.1 for the correction", "known_error": "Seven anion vacancies' levels were 0.6 eV from measured ones on average; formation energies were 0.5 eV off for Schottky and Frenkel pairs, nearly all in halides, and a like calculation of neutral oxygen vacancies was 0.8 eV off."}, "notes": ["The remaining notes are on the crystal's structure and ground state.", "In our tests on compounds of Rh, Ir, Pd, Pt or Au with oxygen or a halogen, the gap in r²SCAN was typically 30 to 50% narrower than HSE06's, which may itself be too wide.", "With spin–orbit coupling a gap in r²SCAN is usually too narrow, so it needn't be nearer the real one than the gap without."], "caution": "Some of these results are doubtful; see the notes after them.", "values": {"host_band_gap_eV": 3.67, "stable_charges": [2, 0], "further_charges_may_be_stable": true, "transition_levels": [{"charges": "+2/0", "above_valence_band_eV": 1.57, "below_conduction_band_eV": 2.1}], "formation_energy_with_fermi_level_at_valence_band_top_eV": {"+2": -1.2, "+1": 1.17, "0": 1.94}, "formation_energy_with_fermi_level_in_mid_gap_eV": 1.94, "growth_for_these_energies": {"favours_the_defect": "most", "chemical_potentials_from_elements_at_0_K_eV": {"O": -2.1}, "in_equilibrium_with": ["elemental Pt", "solid BaLa₂O₄ from the Materials Project"]}, "opposite_growth": {"chemical_potentials_from_elements_at_0_K_eV": {"O": -1.1}, "in_equilibrium_with": ["O₂ gas at 1000 K and 1 bar"], "adds_to_formation_energy_eV": 1.0}}, "structure": {"cell": {"a": 6.908, "c": 5.945}, "sites": [["Ba", "2a", 0, 0, 0], ["La", "4h", 0.1753, 0.6753, 0.5], ["Pt", "2d", 0, 0.5, 0], ["O", "2b", 0, 0, 0.5], ["O", "8k", 0.3586, 0.8586, 0.2464]], "relaxed_in": "r²SCAN", "starting_structure": "a measured one from the Crystallography Open Database"}, "ground_state": {"method": "r²SCAN", "program": "our DFT code", "energy_above_hull_meV_per_atom": 0, "magnetic_order": "none"}, "notes_on_the_results": {"notes": ["Charges from +2 to 0 were calculated, in a supercell of 72 atoms whose images lie 11.4 Å apart. There, at one mean-value k-point, away from Γ, VASP relaxed eight defect structures with PBEsol, and then, with r²SCAN, the best at each charge that the defect held. A relaxation stops, often at its first step in the second functional, once it is predicted to gain under 4 meV more in the first or 8 meV in the second, and that gain is counted. One that runs out of steps may have up to 50 meV left. The size correction (after Kumagai and Oba) uses a static permittivity of 27 to 31 by axis. Of two sites it is on the one that is lowest at a charge of +2, by 1.61 eV in PBEsol. Its other charges were started only there, and on another site its levels may differ.", "Aligned by the mean electrostatic potential, HSE06's valence-band top lies 0.78 eV below r²SCAN's, and its conduction-band bottom 0.19 eV above r²SCAN's, whose gap is 2.70 eV with the supercell's settings. These values leave out spin–orbit coupling, which narrows the ground state's gap by 0.14 eV. Unless it is said below, a deep level stays put while those edges move, so its depth changes by that edge's shift.", "The level (+2/0) takes more than one electron at once (negative U), and there the charge +1 lies 0.79 eV higher.", "At a charge of +2, its 4 nearest La (at first 2.55 Å away) move about 0.15 Å outwards, its 2 nearest Ba (at first 2.97 Å away) move about 0.15 Å outwards, and its 8 nearest O (at first 3.06 Å away) move about 0.15 Å inwards. At a charge of 0, one O atom nearby moves 2.9 Å, into the empty site (so that the vacancy is then on that atom's site), and then has 4 La at 2.50 to 2.60 Å, 2 Ba at 2.89 to 3.12 Å and 4 O at 3.01 to 3.05 Å.", "Much of the conduction-band bottom lies on La, whose 4f levels r²SCAN misplaces, so the defect's levels are less sure than usual. No run was made at a negative charge, since the search stops where PBEsol shows no level of the defect's own for more electrons, so such a state isn't ruled out.", "O₂ is taken as no richer than at 1000 K and 1 bar, and all else is at 0 K. With the Fermi level less than 0.60 eV above the valence-band top its energy is below zero, so it would form until it had pushed the Fermi level back.", "At a charge of 0 the vacancy has moved from the site that is named to a neighbouring one, which may be of another kind. Only the nearest neighbours are listed, so longer bonds may be left out. In such a compound of Pt, HSE06's gap may be too wide as well as too narrow, and the levels' depths err with it. The edges' error also passes into the formation energies of charged states, and of those with a shallow or localised carrier."]}, "run_times": {"this_property": ["Our DFT code, r²SCAN single point (18 atoms, 36 k-points): 10 s on 4 vCPUs (AMD EPYC).", "Our DFT code, HSE06 single point with band energies (18 atoms, 36 k-points, bands at 4 k-points): 2.1 min on 16 vCPUs (AMD EPYC).", "Our DFT code, r²SCAN single point with band energies (18 atoms, 5×5×5 k-mesh, bands at 4 k-points): 15 s on 4 vCPUs (AMD EPYC).", "Our DFT code, r²SCAN DFPT Γ-point phonons, permittivity and Born charges with their ground state (18 atoms, 36 k-points, further k-points of its own for the field's response): 43 s on 16 vCPUs (AMD EPYC).", "pydefect, finite-size charge corrections, 8 runs: 2 to 4 s each on 4 vCPUs, summing to 22 s.", "Its runs, timed or not, include those on the perfect crystal, and any on an element, but not those behind its hull of competing phases."]}}